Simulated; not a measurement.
{"formula": "NaTaSeS", "space_group": "P6_3mc", "property": "orbital make-up of the electronic states", "method": {"name": "r²SCAN, with Löwdin's projections of the states", "program": "our DFT code", "known_error": "In our tests on 61 crystals, our DFT code and VASP agreed within 0.05 eV on a centre and 1 point on a share nine times in ten, but another choice of orbitals often changes a share by 10 to 60% of itself, and typically moves a centre by 0.1 eV, or by 0.3 for an early metal's d and 0.7 for a metal's p."}, "notes": ["Our DFT code projects the states on free atoms' orbitals, made orthogonal by Löwdin's method, and our own script averages over energy, so counts and shares are approximate.", "A shell's centre is the mean energy of the middle 80% of its filled states, over all its element's atoms, and its marks are the means around their 10% and 90% points. Its count includes its share of the bonds, so a formally empty shell has one too.", "Energies are from the valence-band top, and states are counted down to −17 eV. A shell may have gaps between its marks, so its centre is a mean and needn't be a level. Weight in a distant band can pull a mark far out, and the centre too.", "The shares of the highest filled and the lowest empty state are means over any states that are degenerate with them. Those within 0.3 eV can differ, since a flatter band nearby can outweigh that state.", "The rest of the states lies in shells that aren't named, such as most elements' outer s, or in no orbital, as between the atoms. At the lowest empty state it is so large that the named shells are a poor description. Most metals' empty p shells aren't projected on, so their neighbours' counts and shares take in part of that weight.", "These states are calculated without spin–orbit coupling, which would split Se 4p and Ta 5d."], "values": {"filled_shells": {"Ta 5d": {"electrons_per_atom": 4.0, "centre_eV": -3.38, "lower_mark_eV": null, "upper_mark_eV": -0.8}, "Se 4p": {"electrons_per_atom": 4.6, "centre_eV": -4.4, "lower_mark_eV": -6.5, "upper_mark_eV": -2.8}, "S 3p": {"electrons_per_atom": 4.7, "centre_eV": -4.79, "lower_mark_eV": -6.6, "upper_mark_eV": -3.1}}, "shares_within_0.3_eV_of_the_valence_band_top_percent": {"Ta 5d": 75, "S 3p": 12, "Se 4p": 7, "the rest": 6}, "shares_within_0.3_eV_of_the_conduction_band_bottom_percent": {"Ta 5d": 50, "Se 4p": 8, "S 3p": 5, "the rest": 38}, "shares_of_the_highest_filled_state_percent": {"Ta 5d": 74, "S 3p": 12, "Se 4p": 8, "the rest": 6}, "shares_of_the_lowest_empty_state_percent": {"Ta 5d": 48, "Se 4p": 7, "S 3p": 4, "the rest": 40}}, "structure": {"cell": {"a": 3.462, "c": 14.554}, "sites": [["Na", "2a", 0, 0, 0], ["Ta", "2a", 0, 0, 0.2389], ["Se", "2b", "1/3", "2/3", 0.3538], ["S", "2b", "1/3", "2/3", 0.1342]], "relaxed_in": "r²SCAN", "starting_structure": "a calculated one from the Open Quantum Materials Database"}, "ground_state": {"method": "r²SCAN", "program": "our DFT code", "energy_above_hull_meV_per_atom": 8, "magnetic_order": "none"}, "notes_on_the_results": {"notes": ["Part of Ta 5d lies far down, among the s bands, which pull its lower mark down to −9.4 eV, so that isn't given as a value.", "The remaining notes are on the crystal's structure and ground state.", "At its size, the gap in r²SCAN is typically 20 to 40% too narrow, by our tests, and can be under half the real one."]}, "run_times": {"this_property": ["Our DFT code, r²SCAN single point with density of states (8 atoms, 300 k-points, 1,444-point k-mesh for the density of states): 12 s on 16 vCPUs (Intel Xeon)."]}}